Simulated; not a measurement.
{"formula": "LaAu3Ga2", "space_group": "C2/m", "property": "plasma frequency and Fermi velocity", "method": {"name": "r²SCAN", "program": "The DFT code and BoltzTraP2 26.3.1", "known_error": "In our tests on 28 metals, its plasma frequencies missed the measured ones by 13% in the median and were mostly too high, most of all in the magnets Fe and FeSn, at 1.7 and 2.6 times the measured."}, "notes": ["BoltzTraP2 interpolated the bands from 3326 irreducible k-points. The sums over the Fermi surface are at 300 K, without spin–orbit coupling. The plasma frequency is Drude's, unscreened. All electrons are taken to have one mean free path λ, which isn't calculated. Correlations that make electrons heavier are left out."], "values": {"plasma_frequency_eV": 3.42, "rms_fermi_velocity_1e5_m_per_s": 4.53, "resistivity_times_mean_free_path_1e-16_ohm_m2": 20.6, "lowest_plasma_frequency_eV": 2.76, "highest_plasma_frequency_eV": 4.24, "resistivity_times_mean_free_path_along_best_axis_1e-16_ohm_m2": 13.6, "resistivity_times_mean_free_path_along_worst_axis_1e-16_ohm_m2": 30.3}, "structure": {"cell": {"a": 17.059, "b": 4.347, "c": 10.42, "beta": 107.86}, "sites": [["La", "2a", 0, 0, 0], ["La", "4i", 0.1532, 0, 0.6986], ["Au", "2d", 0, 0.5, 0.5], ["Au", "4i", 0.0476, 0, 0.3465], ["Au", "4i", 0.2204, 0, 0.3682], ["Au", "4i", 0.3404, 0, 0.054], ["Au", "4i", 0.3751, 0, 0.8122], ["Ga", "4i", 0.2045, 0, 0.108], ["Ga", "4i", 0.3571, 0, 0.5505], ["Ga", "4i", 0.4786, 0, 0.2343]], "relaxed_in": "r²SCAN", "starting_structure": "a calculated one from the Alexandria database"}, "ground_state": {"method": "r²SCAN", "program": "dft", "energy_above_hull_meV_per_atom": 12, "magnetic_order": "none"}, "notes_on_the_results": {"notes": ["The plasma frequency is 4.24 eV along b, 3.07 at 5° from a and 2.76 at 5° from the normal to the ab plane, with a root mean square of 3.42. On their own k-mesh, these sums have 0.44 states per eV and atom at the Fermi level.", "The resistivity times λ is 13.6 × 10⁻¹⁶ Ω m² along b, 25.4 at 5° from a and 30.3 at 5° from the normal to the ab plane, with a harmonic mean of 20.6."]}, "run_times": {"this_property": ["r²SCAN single point with band energies, 14 runs (18 atoms, 120 k-points): from 34 s (bands at 429 k-points) to 2.2 min (bands at 320 k-points) on 16 vCPUs, summing to 18 min.", "BoltzTraP2, band interpolation and Boltzmann transport, 4 runs (18 atoms): from 4 s (9 bands, 64 irreducible k-points) to 9 s (10 bands, 1,171 irreducible k-points) on 4 vCPUs (AMD EPYC), summing to 23 s.", "BoltzTraP2, band interpolation and Boltzmann transport (18 atoms, 10 bands, 3,326 irreducible k-points): 78 s on 32 vCPUs (AMD EPYC).", "Together these used 5.6 vCPU-hours."]}}